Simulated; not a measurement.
{"formula": "Ba2CaCo2O6", "space_group": "R-3m", "property": "phonon spectrum", "method": {"name": "harmonic phonons by finite displacements in r²SCAN+U", "program": "Our DFT code for the forces and phonopy 4.13 for the interpolation, with our own scripts for the force constants and sums", "known_error": "In our tests of r²SCAN, 11 of 136 crystals with a measured structure had an imaginary mode, and in 7 crystals whose lowest mode was at 20i to 73i cm⁻¹, VASP's lay within 9 cm⁻¹ of it."}, "notes": ["The force constants are from frozen waves at 6 distinct wavevectors, on a superlattice that is at least 11 Å across.", "Its magnetic state has less symmetry than its space group, as has any distortion that comes with it, which can split modes, and where it makes two kinds of one named point, the softer is listed.", "The LO–TO splitting is from Born charges and ε∞ found by perturbation theory in our DFT code with PBEsol+U, on the crystal as relaxed in PBEsol+U, with a U of 3.32 eV on Co, so the longitudinal modes and the highest frequency are less sure than the rest.", "The optical frequencies at Γ are without the shift of the longitudinal modes.", "The zone's boundary is listed only where a wave doubles the cell.", "The dispersion's lines are in the reciprocal axes of the conventional cell, and run from Γ up to the wave that doubles the primitive cell. A point with * is interpolated, which is least sure for the lowest branches, and can make a real mode imaginary. At ζ = 0 the longitudinal modes have their shift for that direction. The moments make some equivalent directions unlike. Each line is only one of those, and its indices don't say which.", "A negative frequency is an imaginary one.", "Wavevectors q are in the reciprocal axes of the conventional cell.", "The remaining notes are on the crystal's structure and ground state.", "In our tests on oxides, the gap in r²SCAN with a U missed measured ones by 0.5 eV on average, and was about as often too wide as too narrow.", "r²SCAN+U can choose the wrong magnetic order, or give one to a crystal that really has none."], "caution": "Some of these results are doubtful; see the notes after them.", "values": {"has_imaginary_modes": true, "most_imaginary_frequency_cm-1": -122, "most_imaginary_at": "Γ", "highest_frequency_cm-1": 795, "optical_frequencies_at_gamma_cm-1": [-122, -57, 50, 52, 65, 66, 92, 92, 93, 114, 154, 182, 183, 211, 228, 228, 229, 230, 255, 256, 306, 307, 314, 351, 700, 700, 701, 701, 740, 764], "highest_longitudinal_frequency_at_gamma_cm-1": 774, "frequencies_at_zone_boundary_cm-1": {"q = (0, 0, 3/2)": [-102, -87, 30, 30, 62, 63, 83, 83, 88, 88, 91, 94, 106, 144, 177, 178, 219, 228, 229, 238, 240, 278, 279, 280, 281, 379, 407, 697, 697, 704, 704, 754, 758], "q = (0, 1/2, 1)": [-59, 40, 40, 52, 74, 82, 87, 96, 113, 142, 143, 149, 152, 160, 180, 187, 197, 197, 210, 228, 258, 271, 271, 274, 306, 327, 351, 698, 699, 717, 741, 756, 776], "q = (1/2, 0, 1/2)": [-39, 40, 43, 47, 59, 87, 89, 98, 107, 108, 128, 150, 163, 164, 166, 176, 184, 206, 213, 222, 258, 274, 281, 297, 305, 336, 338, 695, 701, 721, 732, 747, 794]}, "dispersion_cm-1": {"(ζ, 0, 0)": {"ζ = 0": [-122, -57, 0, 0, 0, 51, 52, 66, 92, 92, 93, 114, 120, 154, 183, 190, 211, 228, 228, 230, 255, 256, 277, 307, 312, 314, 351, 700, 700, 701, 740, 764, 774], "ζ = 3/4*": [-71, -37, 44, 56, 61, 69, 80, 92, 94, 105, 108, 119, 138, 148, 173, 185, 204, 209, 236, 237, 253, 263, 276, 281, 302, 348, 370, 696, 702, 712, 730, 751, 773], "ζ = 3/2": [-58, 40, 41, 52, 74, 81, 87, 96, 114, 143, 145, 149, 152, 160, 180, 188, 196, 199, 210, 229, 258, 271, 271, 274, 306, 327, 351, 697, 698, 719, 744, 757, 776]}, "(ζ, ζ, 0)": {"ζ = 0": [-122, -57, 0, 0, 0, 51, 52, 65, 92, 92, 93, 114, 120, 154, 182, 190, 211, 228, 228, 229, 255, 256, 277, 306, 312, 314, 351, 700, 700, 701, 740, 764, 774], "ζ = 1/3*": [31, 45, 59, 84, 90, 92, 94, 96, 106, 119, 133, 140, 141, 155, 158, 200, 202, 204, 212, 238, 251, 268, 270, 289, 307, 332, 341, 698, 699, 722, 743, 746, 786], "ζ = 1/2": [-58, 40, 41, 52, 74, 81, 87, 96, 114, 143, 145, 149, 152, 160, 180, 188, 196, 199, 210, 229, 258, 271, 271, 274, 306, 327, 351, 697, 698, 719, 744, 757, 776]}, "(0, 0, ζ)": {"ζ = 0": [-122, -57, 0, 0, 0, 51, 52, 65, 66, 92, 92, 93, 118, 154, 182, 183, 228, 228, 229, 230, 240, 255, 256, 306, 307, 351, 414, 700, 700, 701, 701, 740, 764], "ζ = 3/4*": [-115, -69, 21, 21, 56, 57, 58, 75, 75, 90, 91, 91, 115, 152, 180, 180, 220, 221, 229, 248, 249, 254, 255, 299, 299, 364, 412, 698, 698, 703, 703, 746, 763], "ζ = 3/2": [-102, -87, 30, 30, 62, 63, 83, 83, 88, 88, 91, 94, 106, 144, 177, 178, 219, 228, 229, 238, 240, 278, 279, 280, 281, 379, 407, 697, 697, 704, 704, 754, 758]}}, "density_of_states": {"bin_width_cm-1": 40, "percent_of_modes": [3, 11, 15, 10, 9, 8, 10, 7, 5, 1, 0, 0, 0, 0, 0, 0, 0, 8, 7, 3], "percent_imaginary": 3.1}, "mean_frequency_cm-1": null, "zero_point_energy_meV_per_atom": null, "vibrational_entropy_J_per_K_mol_atoms": null, "isochoric_heat_capacity_J_per_K_mol_atoms": null}, "structure": {"cell": {"a": 5.995, "c": 17.656}, "sites": [["Ba", "6c", 0, 0, 0.2106], ["Ca", "3a", 0, 0, 0], ["Co", "6c", 0, 0, 0.4187], ["O", "18h", 0.1639, 0.8361, 0.089]], "relaxed_in": "r²SCAN+U (U = 2.3 eV on Co)", "starting_structure": "a calculated one from the Alexandria database"}, "ground_state": {"method": "r²SCAN+U", "program": "our DFT code", "energy_above_hull_meV_per_atom": 82, "magnetic_order": "antiferromagnetic"}, "notes_on_the_results": {"notes": ["There are imaginary modes at 6 of the 6 wavevectors that were calculated. The lowest calculated mode is 122i cm⁻¹ at Γ. It has 100% of its kinetic energy on O, and moves the atoms mostly perpendicular to c. O moves furthest. So the crystal would distort at 0 K, unless zero-point motion prevents it. Heat can make such a structure stable, which harmonic phonons can't show.", "The sums over the modes don't count as values, since they need every mode to be real. With every imaginary mode, which is 3.1% of all, taken as a real one of the same size, the sums over the zone give a mean frequency of 271 cm⁻¹, a zero-point energy of 50.5 meV per atom, and at 298 K an entropy of 29.9 and a heat capacity of 20.8 J/(K·mol of atoms). The lowest gap in the spectrum runs from 414 to 695 cm⁻¹.", "The forces are those of its calculated antiferromagnetic order at 0 K."]}, "run_times": {"this_property": ["Our DFT code, r²SCAN+U single point, 92 runs (spin-polarised): from 15 s to 61 s (both of those: 22 atoms, 64 k-points) on 16 vCPUs (AMD EPYC), summing to 53 min.", "Our DFT code, PBEsol+U single point, 4 runs (22 atoms, spin-polarised): from 10 s (18 k-points, light settings) to 28 s (36 k-points) on 4 vCPUs (AMD EPYC), summing to 73 s.", "Our DFT code, PBEsol+U single point (22 atoms, 120 k-points, spin-polarised): 16 s on 16 vCPUs (AMD EPYC).", "Our DFT code, PBEsol+U search for the lowest filling of the orbitals, 2 runs (22 atoms, 8 k-points, spin-polarised, light settings): 12 to 15 s each on 4 vCPUs (AMD EPYC).", "Our DFT code, PBEsol+U relaxation (22 atoms, 36 k-points, spin-polarised, 6 steps): 24 s on 16 vCPUs (AMD EPYC).", "Our DFT code, PBEsol+U single point with band energies, 2 runs (22 atoms, 120 k-points, spin-polarised): 28 s (bands at 55 k-points) and 44 s (bands at 86 k-points) on 16 vCPUs (AMD EPYC).", "Our DFT code, PBEsol+U DFPT permittivity and Born charges with their ground state (22 atoms, 60 k-points, further k-points of its own for the field's response, spin-polarised): 53 s on 16 vCPUs (AMD EPYC).", "phonopy, phonon spectrum and thermal properties from given force constants (11 atoms): 14 s on 4 vCPUs (Intel Xeon).", "phonopy, phonon density of states from given force constants (11 atoms): 3 s on 4 vCPUs (AMD EPYC).", "phonopy, phonon dispersion from given force constants (11 atoms): 2 s on 4 vCPUs (AMD EPYC).", "Together these used 15 vCPU-hours."]}}